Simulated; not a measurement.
{"formula": "Ba2AuAl2", "space_group": "C2/c", "property": "plasma frequency and Fermi velocity", "method": {"name": "r²SCAN", "program": "The DFT code and BoltzTraP2 26.3.1", "known_error": "In our tests on 28 metals, its plasma frequencies missed the measured ones by 13% in the median and were mostly too high, most of all in the magnets Fe and FeSn, at 1.7 and 2.6 times the measured."}, "notes": ["BoltzTraP2 interpolated the bands from 1364 irreducible k-points. The sums over the Fermi surface are at 300 K, without spin–orbit coupling. The plasma frequency is Drude's, unscreened. All electrons are taken to have one mean free path λ, which isn't calculated. Correlations that make electrons heavier are left out."], "caution": "The crystal's structure or ground state is in some doubt; see the notes after the results.", "structure": {"cell": {"a": 11.666, "b": 7.608, "c": 7.638, "beta": 114.05}, "sites": [["Ba", "8f", 0.1898, 0.0076, 0.4727], ["Au", "4e", 0, 0.6502, 0.25], ["Al", "8f", 0.0444, 0.3494, 0.1092]], "relaxed_in": "r²SCAN", "starting_structure": "a calculated one from the Alexandria database"}, "values": {"plasma_frequency_eV": 2.22, "rms_fermi_velocity_1e5_m_per_s": 3.13, "resistivity_times_mean_free_path_1e-16_ohm_m2": 34.0, "lowest_plasma_frequency_eV": 1.65, "highest_plasma_frequency_eV": 2.85, "resistivity_times_mean_free_path_along_best_axis_1e-16_ohm_m2": 22.0, "resistivity_times_mean_free_path_along_worst_axis_1e-16_ohm_m2": 56.3}, "ground_state": {"method": "r²SCAN", "program": "dft", "energy_above_hull_meV_per_atom": 100, "magnetic_order": "none"}, "notes_on_the_results": {"notes": ["The plasma frequency is 2.85 eV at 2° from the normal to the ab plane, 1.98 at 2° from a and 1.65 along b, with a root mean square of 2.22. On their own k-mesh, these sums have 0.60 states per eV and atom at the Fermi level.", "The resistivity times λ is 22.0 × 10⁻¹⁶ Ω m² at 4° from the normal to the ab plane, 40.3 at 4° from a and 56.3 along b, with a harmonic mean of 34.0.", "The remaining notes are on the crystal's structure and ground state.", "Started from a learned potential's guess instead, DFT relaxes the crystal into another form, with space group C2/c and 31.34 Å³ per atom, which is 4 meV per atom lower."]}, "run_times": {"this_property": ["r²SCAN single point with band energies, 7 runs (10 atoms, 144 k-points): from 10 s (bands at 320 k-points) to 79 s (bands at 1,364 k-points) on 16 vCPUs, summing to 3.3 min.", "BoltzTraP2, band interpolation and Boltzmann transport, 4 runs (10 atoms, 6 bands): from 3 s (72 irreducible k-points) to 9 s (1,364 irreducible k-points) on 4 vCPUs (AMD EPYC), summing to 18 s.", "Together these used 55 vCPU-minutes."]}}